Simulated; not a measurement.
{"formula": "TaZn16", "space_group": "Cmcm", "property": "orbital make-up of the electronic states", "method": {"name": "r²SCAN, with Löwdin's projections of the states", "program": "our DFT code", "known_error": "In our tests on 61 crystals, our DFT code and VASP agreed within 0.05 eV on a centre and 1 point on a share nine times in ten, but another choice of orbitals often changes a share by 10 to 60% of itself, and typically moves a centre by 0.1 eV, or by 0.3 for an early metal's d and 0.7 for a metal's p."}, "notes": ["Our DFT code projects the states on free atoms' orbitals, made orthogonal by Löwdin's method, and our own script averages over energy, so counts and shares are approximate.", "A shell's centre is the mean energy of the middle 80% of its filled states, over all its element's atoms, and its marks are the means around their 10% and 90% points. Its count includes its share of the bonds, so a formally empty shell has one too.", "In our tests against measurement (in arXiv:1505.05245 and arXiv:2007.11150), r²SCAN put the d states of Zn and Cd 1.6 to 3.2 eV too high.", "Energies are from the Fermi level, and states are counted down to −17 eV. A shell may have gaps between its marks, so its centre is a mean and needn't be a level. Weight in a distant band can pull a mark far out, and the centre too.", "Densities of states are of both spins, and are converged to about 5%, except beside narrow peaks and in dips. Those at the Fermi level are averaged over about 0.1 eV, so beside a steep edge they take in its tail.", "These states are calculated without spin–orbit coupling, which would split Ta 5d."], "caution": "Some of these results are doubtful; see the notes after them.", "values": {"filled_shells": {"Ta 5d": {"electrons_per_atom": 5.2, "centre_eV": -2.27, "lower_mark_eV": -6.4, "upper_mark_eV": -0.6}, "Zn 3d": {"electrons_per_atom": 10.0, "centre_eV": -7.98, "lower_mark_eV": -8.7, "upper_mark_eV": -7.4}}, "states_at_the_fermi_level_per_eV_per_atom": 0.2, "mean_states_per_eV_per_atom_in_ranges_from_the_fermi_level": {"−1.5 to 0 eV": 0.27, "−0.3 to 0 eV": 0.22, "0 to 0.3 eV": 0.19, "0 to 1.5 eV": 0.26}, "shares_at_the_fermi_level_percent": {"Ta 5d": 24, "Zn 3d": 3, "the rest": 73}, "states_at_the_fermi_level_per_eV_per_atom_of_its_element": {"Ta 5d": 0.85, "Zn 3d": 0.006}}, "structure": {"cell": {"a": 7.623, "b": 11.246, "c": 11.458}, "sites": [["Ta", "4c", 0, 0.0472, 0.25], ["Zn", "4a", 0, 0, 0], ["Zn", "4c", 0, 0.291, 0.25], ["Zn", "8f", 0, 0.177, 0.64], ["Zn", "8f", 0, 0.3811, 0.5327], ["Zn", "8g", 0.1629, 0.6418, 0.25], ["Zn", "16h", 0.168, 0.1872, 0.0696], ["Zn", "16h", 0.2053, 0.4462, 0.1331]], "relaxed_in": "r²SCAN", "starting_structure": "a guess, made by putting other elements into another crystal's structure, and relaxing or resizing it with learned potentials"}, "ground_state": {"method": "r²SCAN", "program": "our DFT code", "energy_above_hull_meV_per_atom": 0, "magnetic_order": "none"}, "notes_on_the_results": {"notes": ["Within 1.5 eV of the Fermi level the density of states, per eV and atom and averaged over about 0.1 eV, is highest (0.40) at the upper end of that range. Within 1.5 eV of the Fermi level it is lowest (0.17) at +0.25 eV.", "The rest of the states lies in shells that aren't named, such as most elements' outer s, or in no orbital, as between the atoms. At the Fermi level it is so large that the named shells are a poor description. Most metals' empty p shells aren't projected on, so their neighbours' counts and shares take in part of that weight."]}, "run_times": {"this_property": ["Our DFT code, r²SCAN single point with density of states (34 atoms, 108 k-points, 726-point k-mesh for the density of states): 2.8 min on 16 vCPUs (Intel Xeon)."]}}